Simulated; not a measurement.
{"formula": "C14H14Br2NbO4", "space_group": "C2/c", "property": "Bader charges", "method": {"name": "r²SCAN+rVV10, with Bader's analysis of the density", "program": "our DFT code", "known_error": "In our tests on over 100 crystals, our DFT code's and VASP's mean charges of an element differed by 0.01 e in the median, and by about 0.3 e at most, in perchlorates, where our DFT code's match a calculation with all the electrons."}, "notes": ["Sites are numbered by element in the order of the structure's list, and are given only where an element's atoms differ by 0.05 e or more.", "A Bader charge is not an oxidation state: in a salt it's usually smaller, and in an alloy it also counts how the atoms share the space.", "Our own script averages the atoms' charges, and gives any maximum of the density on a bond between two like atoms of a non-metal or metalloid to those atoms.", "The remaining notes are on the crystal's structure and ground state.", "Without a U, the gap in r²SCAN+rVV10 of a compound with moments on an open d shell can be several times too narrow.", "r²SCAN+rVV10 can choose the wrong magnetic order, or give one to a crystal that really has none."], "values": {"mean_charges_e": {"Nb": 1.83, "H": 0.11, "C": 0.18, "O": -1.19, "Br": -0.59}, "charges_of_unlike_sites_e": {"H1": 0.13, "H2": 0.14, "H3": 0.14, "H4": 0.07, "H5": 0.15, "H6": 0.06, "H7": 0.07, "C1": -0.17, "C2": -0.16, "C3": -0.13, "C4": -0.16, "C5": -0.15, "C6": 1.67, "C7": 0.4, "O1": -1.23, "O2": -1.16}, "mean_basin_volumes_Å3": {"Nb": 13.0, "H": 5.9, "C": 9.1, "O": 15.5, "Br": 39.9}}, "structure": {"cell": {"a": 19.421, "b": 7.219, "c": 14.242, "beta": 132.61}, "sites": [["Nb", "4e", 0, 0.0347, 0.25], ["H", "8f", 0.0163, 0.2387, 0.5992], ["H", "8f", 0.0769, 0.3623, 0.8242], ["H", "8f", 0.0984, 0.0904, 0.1432], ["H", "8f", 0.1296, 0.4132, 0.2068], ["H", "8f", 0.2005, 0.1789, 0.389], ["H", "8f", 0.1947, 0.3913, 0.7263], ["H", "8f", 0.2425, 0.382, 0.2595], ["C", "8f", 0.0635, 0.1671, 0.6897], ["C", "8f", 0.0931, 0.2311, 0.8064], ["C", "8f", 0.1071, 0.0062, 0.2133], ["C", "8f", 0.1523, 0.0938, 0.9008], ["C", "8f", 0.1609, 0.0534, 0.3421], ["C", "8f", 0.193, 0.1065, 0.0328], ["C", "8f", 0.1991, 0.4722, 0.2623], ["O", "8f", 0.1673, 0.217, 0.068], ["O", "8f", 0.2384, 0.4836, 0.3917], ["Br", "8f", 0.0624, 0.2978, 0.4181]], "relaxed_in": "r²SCAN+rVV10", "starting_structure": "a measured one from the Crystallography Open Database"}, "ground_state": {"method": "r²SCAN+rVV10", "program": "our DFT code", "energy_above_hull_meV_per_atom": 233, "magnetic_order": "antiferromagnetic"}, "notes_on_the_results": {"notes": ["The remaining notes are on the crystal's structure and ground state.", "The spins lie 7.1 Å or more apart and hardly couple, so they would be paramagnetic at all but the lowest temperatures."]}, "run_times": {"this_property": ["Our DFT code, r²SCAN+rVV10 single point with Bader charges (70 atoms, 60 k-points, spin-polarised): 3.0 min on 16 vCPUs (Intel Xeon)."]}}